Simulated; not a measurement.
{"material": "amorphous Al₀.₉Si₀.₁O₁.₅₅ on Ge", "family": "amorphous insulators on silicon, germanium and other cubic channels", "design": {"channel": "Ge", "host": "Al", "guest": "Si", "share": 0.1, "nitrogen": 0}, "what": "one periodic stack of amorphous Al₀.₉Si₀.₁O₁.₅₅ and Ge(001), with two interfaces", "formula": "Al54Ge88O109Si6", "method": "A stack is periodic, with two abrupt interfaces on Ge(001), and has no native oxide, interlayer, hydrogen or fixed charge. The insulator has just enough extra anions to take the electrons of the faces' cut bonds. The insulator was melted and quenched between the faces by the learned potential PET-MAD, with every mass set to 25 u, under restraints that keep the channel whole, its back bonds free of anions, the anions apart and the film unpolarised. Then r²SCAN relaxed it for up to about eight steps at one k-point, with the channel's inner planes held, and lined up the two sides by the potentials at their atoms. The insulator's edges are medians over 6 cells of the glass alone, which PET-MAD quenched and r²SCAN relaxed. They are from PBE0 with 1/ε∞ of exact exchange, in one snapshot of PET-MAD's zero-point and 300 K vibrations. The channel's edges are HSE06's at r²SCAN's lattice, with the valence edge raised as spin–orbit coupling raises r²SCAN's. The code is our DFT code, but for the channel's lattice and spin–orbit shift and the glass's ε∞, which are VASP's.", "check_against_measurements": {"summary": "This method failed its check, against internal photoemission from one group on 12 channels and photoemission from seven groups on silicon. Between channels, a change in the insulator's conduction edge over the channel's valence edge was 0.68 eV off (root mean square), where 0.5 was allowed and predicting no change gives 0.70. A change of insulator was 0.69 eV off for electrons, against 0.64, and 0.87 for holes, against 0.92. Without silica, both were about twice as far off as predicting no change. Against internal photoemission, the conduction edges of insulators other than silica lay 0.5 eV too low on silicon, on average, and 0.5 eV too high on germanium. Barriers for holes were 0.7 eV too high on average, and Al₂O₃'s and HfO₂'s on silicon 0.9 to 2.3 eV too high. Nine of the alloy channels weren't compared, SiGe among them. The channel's gap, which the barrier for electrons subtracts, is unchecked, as are the density, the permittivity and the bonds.", "properties": {}}, "caveats": ["The potential feels no long-range field, and it sets where the ions near the interface end up, and so the interface's dipole. Melting eight pairs again in r²SCAN moved their mean barriers by up to 0.7 eV, and the standard errors leave that out.", "A stack has a gap if r²SCAN gives it over 0.3 eV at its one k-point. The others are averaged in, and the mean is unsound if they are the majority.", "By our own rule, a cell is partly crystallised if its cations' strongest Bragg peak is over half a perfect crystal's. Glassy ones have 0.15 to 0.4 of it, and some lie between.", "The hybrid's gaps of these glasses can miss those of real films by about 2 eV either way. Silica's is 9.9 eV against a measured 8.9 (Afanas'ev and Stesmans, 2000)."], "against_photoemission": "This very pair wasn't compared. In the check's Al₂O₃ on Ge, the insulator's conduction edge over the channel's valence edge is 0.58 eV above one group's measured value, and the barrier for holes is 0.48 eV above what follows from that group's gap of the insulator. This design may miss by another amount.", "this_stack": {"electron_barrier_ev": 2.955, "hole_barrier_ev": 3.926, "r2scan_gap_at_one_k_point_ev": 0.901}, "mean_of_all_stacks": {"electron_barrier_ev": 2.883, "hole_barrier_ev": 3.999, "percent_with_a_gap": 90.0}, "partly_crystallised": false, "strongest_bragg_peak_of_the_cations": 0.153, "mean_atom_of_the_channel_faces": {"bonds_to_insulator_anions": 2.188, "bonds_to_insulator_cations": 0.25, "bonds_along_the_face": 0.0, "share_with_under_four_bonds": 0.062}, "largest_force_left_ev_angstrom": 0.302, "quench_ps": 14.1, "structure_from_learned_potential": {"lattice_angstrom": [[11.361, 0.0, 0.0], [0.0, 11.361, 0.0], [0.0, 0.0, 32.916]], "sites_fractional": [["Ge", 0.0256, 0.0271, 0.4307], ["Ge", 0.2439, 0.2518, 0.442], ["Ge", 0.0151, 0.5109, 0.4476], ["Ge", 0.2346, 0.7324, 0.4345], ["Ge", 0.5238, 0.0134, 0.4266], ["Ge", 0.7291, 0.2398, 0.421], ["Ge", 0.5394, 0.5358, 0.4317], ["Ge", 0.7574, 0.734, 0.4272], ["Ge", 0.1251, 0.3895, 0.393], ["Ge", 0.3695, 0.1289, 0.3891], ["Ge", 0.1301, 0.8742, 0.3895], ["Ge", 0.3821, 0.6306, 0.3907], ["Ge", 0.6233, 0.3884, 0.3839], ["Ge", 0.8796, 0.1275, 0.3855], ["Ge", 0.6363, 0.8704, 0.387], ["Ge", 0.896, 0.6117, 0.3893], ["Ge", 0.0088, 0.2583, 0.3465], ["Ge", 0.252, 0.001, 0.3455], ["Ge", 0.0009, 0.7524, 0.3462], ["Ge", 0.2552, 0.5023, 0.3475], ["Ge", 0.4967, 0.2521, 0.3453], ["Ge", 0.7542, 0.9995, 0.3443], ["Ge", 0.5012, 0.7543, 0.3456], ["Ge", 0.7585, 0.5057, 0.3445], ["Ge", 0.125, 0.125, 0.302], ["Ge", 0.375, 0.375, 0.302], ["Ge", 0.125, 0.625, 0.302], ["Ge", 0.375, 0.875, 0.302], ["Ge", 0.625, 0.125, 0.302], ["Ge", 0.875, 0.375, 0.302], ["Ge", 0.625, 0.625, 0.302], ["Ge", 0.875, 0.875, 0.302], ["Ge", 0.0, 0.0, 0.2589], ["Ge", 0.25, 0.25, 0.2589], ["Ge", 0.0, 0.5, 0.2589], ["Ge", 0.25, 0.75, 0.2589], ["Ge", 0.5, 0.0, 0.2589], ["Ge", 0.75, 0.25, 0.2589], ["Ge", 0.5, 0.5, 0.2589], ["Ge", 0.75, 0.75, 0.2589], ["Ge", 0.125, 0.375, 0.2157], ["Ge", 0.375, 0.125, 0.2157], ["Ge", 0.125, 0.875, 0.2157], ["Ge", 0.375, 0.625, 0.2157], ["Ge", 0.625, 0.375, 0.2157], ["Ge", 0.875, 0.125, 0.2157], ["Ge", 0.625, 0.875, 0.2157], ["Ge", 0.875, 0.625, 0.2157], ["Ge", 0.0, 0.25, 0.1726], ["Ge", 0.25, 0.0, 0.1726], ["Ge", 0.0, 0.75, 0.1726], ["Ge", 0.25, 0.5, 0.1726], ["Ge", 0.5, 0.25, 0.1726], ["Ge", 0.75, 0.0, 0.1726], ["Ge", 0.5, 0.75, 0.1726], ["Ge", 0.75, 0.5, 0.1726], ["Ge", 0.125, 0.125, 0.1294], ["Ge", 0.375, 0.375, 0.1294], ["Ge", 0.125, 0.625, 0.1294], ["Ge", 0.375, 0.875, 0.1294], ["Ge", 0.625, 0.125, 0.1294], ["Ge", 0.875, 0.375, 0.1294], ["Ge", 0.625, 0.625, 0.1294], ["Ge", 0.875, 0.875, 0.1294], ["Ge", 0.9991, 0.0054, 0.0859], ["Ge", 0.2468, 0.2488, 0.0841], ["Ge", 0.9974, 0.5053, 0.0833], ["Ge", 0.2556, 0.7406, 0.0856], ["Ge", 0.5009, 0.006, 0.0853], ["Ge", 0.7524, 0.2465, 0.0859], ["Ge", 0.4958, 0.5099, 0.0858], ["Ge", 0.7468, 0.7512, 0.085], ["Ge", 0.1268, 0.3815, 0.0397], ["Ge", 0.376, 0.1272, 0.0407], ["Ge", 0.1357, 0.8784, 0.0483], ["Ge", 0.3679, 0.6151, 0.0365], ["Ge", 0.6251, 0.3822, 0.0473], ["Ge", 0.8945, 0.1462, 0.0403], ["Ge", 0.6239, 0.8791, 0.0418], ["Ge", 0.8749, 0.6375, 0.0385], ["Ge", 0.0208, 0.2884, 0.9803], ["Ge", 0.279, 0.968, 0.0018], ["Ge", 0.002, 0.782, 0.0015], ["Ge", 0.2592, 0.4621, 0.9835], ["Ge", 0.4864, 0.2795, 0.0034], ["Ge", 0.7808, 0.9916, 0.0033], ["Ge", 0.4881, 0.7648, 0.9992], ["Ge", 0.7652, 0.4809, 0.9993], ["O", 0.1821, 0.0236, 0.966], ["Al", 0.0634, 0.1371, 0.5066], ["Al", 0.972, 0.1132, 0.6596], ["O", 0.2229, 0.625, 0.6443], ["Al", 0.9664, 0.3633, 0.5477], ["Al", 0.281, 0.6269, 0.5917], ["O", 0.7097, 0.8581, 0.7243], ["O", 0.9893, 0.0029, 0.4844], ["O", 0.2505, 0.1894, 0.901], ["Si", 0.8297, 0.1899, 0.5978], ["O", 0.1775, 0.7471, 0.576], ["O", 0.3729, 0.062, 0.6933], ["O", 0.2751, 0.8639, 0.6599], ["O", 0.9619, 0.4467, 0.8142], ["Al", 0.1217, 0.6698, 0.9194], ["Al", 0.9054, 0.3975, 0.6411], ["O", 0.1312, 0.1048, 0.6524], ["O", 0.8709, 0.1658, 0.8392], ["O", 0.5072, 0.9966, 0.4787], ["Si", 0.2785, 0.8517, 0.8636], ["Si", 0.9295, 0.1081, 0.7995], ["O", 0.5051, 0.0775, 0.9185], ["Al", 0.7864, 0.7781, 0.5754], ["Al", 0.3248, 0.4439, 0.8154], ["O", 0.3809, 0.8667, 0.9783], ["O", 0.778, 0.6609, 0.6781], ["O", 0.4335, 0.1404, 0.5439], ["O", 0.2761, 0.9726, 0.8922], ["O", 0.5633, 0.5976, 0.6293], ["Al", 0.7715, 0.0027, 0.7235], ["O", 0.3647, 0.3618, 0.5343], ["Al", 0.0766, 0.4601, 0.78], ["O", 0.4251, 0.1496, 0.8428], ["Al", 0.3504, 0.5814, 0.8983], ["O", 0.7519, 0.2206, 0.6381], ["Al", 0.6195, 0.1734, 0.6586], ["O", 0.7594, 0.6685, 0.8988], ["Al", 0.3025, 0.3694, 0.632], ["O", 0.0985, 0.6168, 0.7904], ["O", 0.599, 0.2748, 0.5069], ["Al", 0.8987, 0.6879, 0.8816], ["O", 0.0127, 0.7702, 0.68], ["O", 0.9198, 0.0884, 0.6109], ["O", 0.2034, 0.3625, 0.7934], ["O", 0.3437, 0.5861, 0.7876], ["Al", 0.0111, 0.8894, 0.7107], ["O", 0.4508, 0.3671, 0.816], ["Al", 0.7587, 0.2546, 0.8539], ["O", 0.0171, 0.8327, 0.7611], ["Al", 0.2552, 0.86, 0.6054], ["O", 0.6964, 0.4873, 0.9481], ["O", 0.1336, 0.6236, 0.4554], ["O", 0.8366, 0.3918, 0.8761], ["O", 0.6482, 0.438, 0.686], ["O", 0.4049, 0.7125, 0.7152], ["O", 0.5236, 0.0811, 0.6305], ["O", 0.0782, 0.686, 0.9701], ["Al", 0.7634, 0.2733, 0.5149], ["O", 0.2614, 0.5926, 0.5333], ["O", 0.0669, 0.3387, 0.875], ["Al", 0.2802, 0.7241, 0.6825], ["O", 0.3867, 0.7484, 0.5994], ["O", 0.8323, 0.065, 0.7669], ["O", 0.4706, 0.453, 0.7367], ["Si", 0.9723, 0.4345, 0.8623], ["Al", 0.5107, 0.1448, 0.4961], ["O", 0.8031, 0.2832, 0.4636], ["O", 0.1955, 0.3251, 0.4892], ["O", 0.5829, 0.4808, 0.5588], ["O", 0.0207, 0.002, 0.8979], ["O", 0.9839, 0.5303, 0.6562], ["Al", 0.2262, 0.68, 0.7678], ["Al", 0.0994, 0.3141, 0.6992], ["O", 0.5934, 0.7141, 0.9649], ["O", 0.0175, 0.7773, 0.901], ["O", 0.0978, 0.4328, 0.5535], ["Al", 0.5395, 0.8214, 0.7191], ["O", 0.366, 0.1941, 0.4739], ["O", 0.4762, 0.1769, 0.7696], ["O", 0.1572, 0.8577, 0.8374], ["O", 0.6471, 0.0746, 0.7022], ["Al", 0.7467, 0.7062, 0.7307], ["Al", 0.9222, 0.8653, 0.5014], ["O", 0.9075, 0.0026, 0.6925], ["O", 0.7579, 0.1769, 0.5567], ["O", 0.7737, 0.6521, 0.547], ["O", 0.5139, 0.8509, 0.6647], ["Al", 0.1588, 0.0661, 0.9164], ["O", 0.9576, 0.2359, 0.5187], ["Al", 0.964, 0.7089, 0.7873], ["Al", 0.502, 0.1005, 0.7263], ["Al", 0.0152, 0.8858, 0.858], ["Al", 0.634, 0.134, 0.9352], ["O", 0.6076, 0.2159, 0.9786], ["O", 0.0033, 0.1672, 0.9467], ["O", 0.0087, 0.9944, 0.8153], ["O", 0.9664, 0.2724, 0.6743], ["O", 0.4984, 0.5911, 0.8996], ["O", 0.7831, 0.4865, 0.6181], ["O", 0.6573, 0.8113, 0.5988], ["Al", 0.7781, 0.3698, 0.9256], ["O", 0.1918, 0.6421, 0.7172], ["O", 0.3893, 0.3731, 0.9726], ["O", 0.596, 0.6801, 0.7429], ["Al", 0.3061, 0.2186, 0.5247], ["O", 0.1274, 0.9834, 0.7248], ["Al", 0.4178, 0.9724, 0.651], ["Si", 0.5181, 0.3892, 0.6971], ["O", 0.1798, 0.1373, 0.5436], ["O", 0.1513, 0.3618, 0.9512], ["Al", 0.2295, 0.4428, 0.5273], ["Al", 0.184, 0.2029, 0.7777], ["O", 0.3308, 0.0004, 0.6047], ["O", 0.2971, 0.2258, 0.6088], ["O", 0.8752, 0.8882, 0.5508], ["O", 0.2566, 0.8323, 0.7688], ["Al", 0.2013, 0.34, 0.8988], ["O", 0.922, 0.3102, 0.5967], ["Al", 0.4615, 0.5996, 0.7483], ["Al", 0.9262, 0.0314, 0.9395], ["O", 0.8368, 0.8213, 0.461], ["Al", 0.4484, 0.1747, 0.5959], ["O", 0.5266, 0.2466, 0.6951], ["Al", 0.384, 0.0977, 0.8887], ["Al", 0.5344, 0.7539, 0.6202], ["Al", 0.6909, 0.5521, 0.6553], ["O", 0.0732, 0.4424, 0.7272], ["O", 0.818, 0.4111, 0.5348], ["O", 0.3443, 0.4832, 0.5967], ["O", 0.1195, 0.9463, 0.5911], ["O", 0.9205, 0.7456, 0.6056], ["O", 0.6391, 0.244, 0.824], ["Al", 0.365, 0.9394, 0.7862], ["O", 0.2639, 0.7219, 0.8885], ["O", 0.4813, 0.9425, 0.7496], ["O", 0.6486, 0.638, 0.4484], ["Al", 0.183, 0.7194, 0.5185], ["O", 0.4263, 0.4224, 0.6605], ["O", 0.1273, 0.1377, 0.4537], ["O", 0.2861, 0.4577, 0.87], ["Al", 0.9217, 0.6789, 0.6538], ["O", 0.8537, 0.6485, 0.7598], ["O", 0.7662, 0.0453, 0.9486], ["O", 0.9145, 0.9109, 0.9777], ["O", 0.0308, 0.1939, 0.7805], ["O", 0.9204, 0.768, 0.8353], ["Al", 0.2186, 0.077, 0.6974], ["O", 0.4804, 0.4769, 0.4749], ["O", 0.0412, 0.7812, 0.5196], ["O", 0.2466, 0.0551, 0.7876], ["Al", 0.1307, 0.9341, 0.781], ["Al", 0.7377, 0.516, 0.5635], ["O", 0.9989, 0.5612, 0.8868], ["O", 0.3893, 0.8714, 0.8343], ["Al", 0.0214, 0.8313, 0.5746], ["Si", 0.5009, 0.2351, 0.8135], ["O", 0.1965, 0.215, 0.7231], ["O", 0.6127, 0.1445, 0.4379], ["O", 0.1794, 0.3945, 0.6621], ["Al", 0.1295, 0.5397, 0.681], ["O", 0.5277, 0.3031, 0.6064], ["Al", 0.5008, 0.4584, 0.6073], ["O", 0.2664, 0.796, 0.4813], ["O", 0.7127, 0.2408, 0.9062], ["Al", 0.6307, 0.6255, 0.9232], ["Al", 0.5111, 0.4011, 0.5198], ["O", 0.2472, 0.5635, 0.9394], ["Al", 0.1955, 0.0891, 0.5996], ["O", 0.8769, 0.3722, 0.9687]]}, "structure_after_r2scan": {"lattice_angstrom": [[11.361, 0.0, 0.0], [0.0, 11.361, 0.0], [0.0, 0.0, 32.916]], "sites_fractional": [["Ge", 0.0229, 0.0132, 0.4331], ["Ge", 0.2497, 0.2195, 0.4501], ["Ge", 0.0547, 0.4592, 0.4597], ["Ge", 0.2356, 0.7181, 0.4388], ["Ge", 0.5323, 0.0008, 0.4278], ["Ge", 0.7362, 0.2282, 0.4213], ["Ge", 0.5359, 0.5196, 0.434], ["Ge", 0.7608, 0.7055, 0.4274], ["Ge", 0.079, 0.4226, 0.3861], ["Ge", 0.3708, 0.1201, 0.3899], ["Ge", 0.1273, 0.8597, 0.393], ["Ge", 0.3808, 0.6205, 0.3934], ["Ge", 0.6294, 0.382, 0.3867], ["Ge", 0.8847, 0.1199, 0.3862], ["Ge", 0.6403, 0.8538, 0.3868], ["Ge", 0.9048, 0.5907, 0.3846], ["Ge", 0.0036, 0.2548, 0.3452], ["Ge", 0.2437, 0.9951, 0.3471], ["Ge", 0.9978, 0.7483, 0.3453], ["Ge", 0.2497, 0.502, 0.347], ["Ge", 0.4969, 0.2525, 0.3469], ["Ge", 0.7526, 0.9952, 0.3449], ["Ge", 0.4965, 0.7464, 0.3459], ["Ge", 0.7525, 0.501, 0.3428], ["Ge", 0.125, 0.125, 0.302], ["Ge", 0.375, 0.375, 0.302], ["Ge", 0.125, 0.625, 0.302], ["Ge", 0.375, 0.875, 0.302], ["Ge", 0.625, 0.125, 0.302], ["Ge", 0.875, 0.375, 0.302], ["Ge", 0.625, 0.625, 0.302], ["Ge", 0.875, 0.875, 0.302], ["Ge", 0.0, 0.0, 0.2589], ["Ge", 0.25, 0.25, 0.2589], ["Ge", 0.0, 0.5, 0.2589], ["Ge", 0.25, 0.75, 0.2589], ["Ge", 0.5, 0.0, 0.2589], ["Ge", 0.75, 0.25, 0.2589], ["Ge", 0.5, 0.5, 0.2589], ["Ge", 0.75, 0.75, 0.2589], ["Ge", 0.125, 0.375, 0.2157], ["Ge", 0.375, 0.125, 0.2157], ["Ge", 0.125, 0.875, 0.2157], ["Ge", 0.375, 0.625, 0.2157], ["Ge", 0.625, 0.375, 0.2157], ["Ge", 0.875, 0.125, 0.2157], ["Ge", 0.625, 0.875, 0.2157], ["Ge", 0.875, 0.625, 0.2157], ["Ge", 0.0, 0.25, 0.1726], ["Ge", 0.25, 0.0, 0.1726], ["Ge", 0.0, 0.75, 0.1726], ["Ge", 0.25, 0.5, 0.1726], ["Ge", 0.5, 0.25, 0.1726], ["Ge", 0.75, 0.0, 0.1726], ["Ge", 0.5, 0.75, 0.1726], ["Ge", 0.75, 0.5, 0.1726], ["Ge", 0.125, 0.125, 0.1294], ["Ge", 0.375, 0.375, 0.1294], ["Ge", 0.125, 0.625, 0.1294], ["Ge", 0.375, 0.875, 0.1294], ["Ge", 0.625, 0.125, 0.1294], ["Ge", 0.875, 0.375, 0.1294], ["Ge", 0.625, 0.625, 0.1294], ["Ge", 0.875, 0.875, 0.1294], ["Ge", 0.9948, 0.0108, 0.0877], ["Ge", 0.2475, 0.2468, 0.0847], ["Ge", 0.9959, 0.5045, 0.0838], ["Ge", 0.2537, 0.7409, 0.0871], ["Ge", 0.5025, 0.0035, 0.0861], ["Ge", 0.7503, 0.2486, 0.086], ["Ge", 0.4932, 0.5118, 0.0866], ["Ge", 0.7477, 0.7474, 0.0848], ["Ge", 0.1163, 0.3708, 0.0408], ["Ge", 0.3748, 0.1217, 0.0414], ["Ge", 0.1319, 0.8837, 0.0531], ["Ge", 0.3566, 0.6089, 0.0381], ["Ge", 0.6207, 0.3828, 0.0481], ["Ge", 0.8871, 0.1428, 0.0399], ["Ge", 0.6173, 0.8695, 0.0424], ["Ge", 0.8712, 0.6287, 0.0368], ["Ge", 0.0039, 0.2718, 0.9819], ["Ge", 0.2728, 0.963, 0.0041], ["Ge", 0.0005, 0.7848, 0.0078], ["Ge", 0.2452, 0.4456, 0.9857], ["Ge", 0.4823, 0.2773, 0.0054], ["Ge", 0.7726, 0.9851, 0.008], ["Ge", 0.4771, 0.7543, 0.0022], ["Ge", 0.7581, 0.4678, 0.9967], ["O", 0.1734, 0.019, 0.9693], ["Al", 0.0521, 0.0976, 0.512], ["Al", 0.9526, 0.0836, 0.6636], ["O", 0.2129, 0.5888, 0.6479], ["Al", 0.9545, 0.3278, 0.5498], ["Al", 0.2706, 0.5952, 0.5943], ["O", 0.6936, 0.8236, 0.7271], ["O", 0.9858, 0.9718, 0.4864], ["O", 0.2329, 0.1742, 0.9031], ["Si", 0.8173, 0.1587, 0.6014], ["O", 0.1619, 0.7102, 0.5803], ["O", 0.3525, 0.0304, 0.6983], ["O", 0.2609, 0.8279, 0.6638], ["O", 0.9359, 0.4068, 0.8124], ["Al", 0.1426, 0.6819, 0.9297], ["Al", 0.8918, 0.367, 0.6443], ["O", 0.115, 0.0767, 0.6566], ["O", 0.8453, 0.1224, 0.8438], ["O", 0.5253, 0.9891, 0.4804], ["Si", 0.2719, 0.8399, 0.867], ["Si", 0.9104, 0.0705, 0.8041], ["O", 0.4741, 0.062, 0.934], ["Al", 0.772, 0.7446, 0.5774], ["Al", 0.3028, 0.4153, 0.818], ["O", 0.3671, 0.8544, 0.9819], ["O", 0.7632, 0.6246, 0.6826], ["O", 0.432, 0.103, 0.5547], ["O", 0.2608, 0.9576, 0.8965], ["O", 0.5485, 0.5644, 0.6334], ["Al", 0.7554, 0.9677, 0.7273], ["O", 0.3505, 0.3286, 0.5361], ["Al", 0.0557, 0.4329, 0.7821], ["O", 0.4376, 0.1204, 0.8544], ["Al", 0.3396, 0.5613, 0.8998], ["O", 0.7427, 0.1808, 0.6431], ["Al", 0.6071, 0.1451, 0.6648], ["O", 0.7482, 0.6604, 0.9046], ["Al", 0.2848, 0.3436, 0.6346], ["O", 0.0817, 0.5874, 0.7944], ["O", 0.579, 0.2446, 0.5095], ["Al", 0.8887, 0.6575, 0.8862], ["O", 0.9921, 0.7391, 0.6845], ["O", 0.9118, 0.0596, 0.6134], ["O", 0.1799, 0.335, 0.7968], ["O", 0.3267, 0.5574, 0.7914], ["Al", 0.9951, 0.8583, 0.7152], ["O", 0.4191, 0.3247, 0.8185], ["Al", 0.7355, 0.2199, 0.8539], ["O", 0.0051, 0.8017, 0.7656], ["Al", 0.2397, 0.8239, 0.6091], ["O", 0.6802, 0.4675, 0.9474], ["O", 0.1422, 0.6029, 0.464], ["O", 0.8104, 0.3515, 0.8753], ["O", 0.6278, 0.4045, 0.6898], ["O", 0.3902, 0.6788, 0.7192], ["O", 0.5079, 0.0458, 0.6396], ["O", 0.109, 0.7166, 0.979], ["Al", 0.7421, 0.2406, 0.5188], ["O", 0.2557, 0.5643, 0.5373], ["O", 0.0448, 0.3103, 0.8752], ["Al", 0.2681, 0.6884, 0.686], ["O", 0.3734, 0.7181, 0.6026], ["O", 0.8159, 0.0217, 0.7718], ["O", 0.4511, 0.4207, 0.7415], ["Si", 0.9433, 0.399, 0.8608], ["Al", 0.4885, 0.1161, 0.5056], ["O", 0.7911, 0.2389, 0.4694], ["O", 0.1991, 0.3584, 0.4745], ["O", 0.5695, 0.4401, 0.5635], ["O", 0.0063, 0.9719, 0.9029], ["O", 0.9687, 0.5005, 0.6588], ["Al", 0.2093, 0.6536, 0.7714], ["Al", 0.0821, 0.285, 0.7022], ["O", 0.5727, 0.6931, 0.9667], ["O", 0.0159, 0.7391, 0.9057], ["O", 0.0931, 0.3893, 0.5502], ["Al", 0.5248, 0.7858, 0.7222], ["O", 0.3361, 0.1542, 0.4898], ["O", 0.449, 0.1217, 0.7776], ["O", 0.1482, 0.8324, 0.8425], ["O", 0.634, 0.0465, 0.7083], ["Al", 0.7314, 0.6729, 0.735], ["Al", 0.9161, 0.8347, 0.5033], ["O", 0.8915, 0.9723, 0.6963], ["O", 0.7403, 0.1476, 0.5613], ["O", 0.7572, 0.6154, 0.5512], ["O", 0.498, 0.8155, 0.6681], ["Al", 0.1381, 0.0539, 0.9197], ["O", 0.9491, 0.1973, 0.524], ["Al", 0.9485, 0.6817, 0.7927], ["Al", 0.4863, 0.0661, 0.7307], ["Al", 0.0057, 0.8561, 0.8631], ["Al", 0.6125, 0.1166, 0.94], ["O", 0.6047, 0.2217, 0.9785], ["O", 0.993, 0.1497, 0.9467], ["O", 0.9958, 0.9626, 0.8203], ["O", 0.9489, 0.243, 0.678], ["O", 0.4877, 0.5684, 0.8997], ["O", 0.7663, 0.4506, 0.6222], ["O", 0.6441, 0.7789, 0.6017], ["Al", 0.7507, 0.3409, 0.9254], ["O", 0.1755, 0.6129, 0.7207], ["O", 0.3775, 0.3622, 0.9749], ["O", 0.581, 0.6457, 0.7473], ["Al", 0.2985, 0.1817, 0.5462], ["O", 0.1104, 0.9534, 0.7289], ["Al", 0.3968, 0.9356, 0.6569], ["Si", 0.4983, 0.3563, 0.7019], ["O", 0.1628, 0.1022, 0.551], ["O", 0.1345, 0.3492, 0.9521], ["Al", 0.2263, 0.4178, 0.5262], ["Al", 0.1597, 0.1751, 0.782], ["O", 0.3095, 0.9702, 0.6107], ["O", 0.2894, 0.203, 0.6066], ["O", 0.8641, 0.8517, 0.5527], ["O", 0.2439, 0.8056, 0.7737], ["Al", 0.1775, 0.3225, 0.8995], ["O", 0.9097, 0.2807, 0.6], ["Al", 0.4453, 0.5677, 0.7525], ["Al", 0.9087, 0.0169, 0.9418], ["O", 0.8337, 0.7938, 0.4624], ["Al", 0.4439, 0.1421, 0.6055], ["O", 0.5094, 0.2137, 0.7025], ["Al", 0.3677, 0.0815, 0.8973], ["Al", 0.5211, 0.7219, 0.6232], ["Al", 0.6754, 0.5176, 0.6596], ["O", 0.0574, 0.4148, 0.7292], ["O", 0.8051, 0.376, 0.5382], ["O", 0.3364, 0.4519, 0.5998], ["O", 0.1004, 0.9065, 0.5963], ["O", 0.9047, 0.7099, 0.6085], ["O", 0.6241, 0.2238, 0.8199], ["Al", 0.3526, 0.92, 0.7885], ["O", 0.2681, 0.7141, 0.8946], ["O", 0.4671, 0.9073, 0.7513], ["O", 0.6477, 0.6202, 0.4504], ["Al", 0.1738, 0.6855, 0.5179], ["O", 0.4058, 0.3866, 0.6653], ["O", 0.1172, 0.1261, 0.4607], ["O", 0.2679, 0.4389, 0.8728], ["Al", 0.9044, 0.6481, 0.6573], ["O", 0.8363, 0.6218, 0.7662], ["O", 0.7504, 0.0327, 0.9533], ["O", 0.9047, 0.9047, 0.9826], ["O", 0.0076, 0.1609, 0.7851], ["O", 0.9105, 0.7425, 0.8408], ["Al", 0.1998, 0.0492, 0.7025], ["O", 0.4782, 0.4585, 0.4781], ["O", 0.0327, 0.7487, 0.5224], ["O", 0.2269, 0.03, 0.7921], ["Al", 0.1169, 0.9052, 0.7854], ["Al", 0.7243, 0.4794, 0.5674], ["O", 0.9575, 0.5213, 0.8847], ["O", 0.3807, 0.8602, 0.8374], ["Al", 0.0089, 0.7895, 0.577], ["Si", 0.4844, 0.1996, 0.8174], ["O", 0.1755, 0.1868, 0.7275], ["O", 0.6111, 0.1345, 0.4235], ["O", 0.1604, 0.3619, 0.664], ["Al", 0.1134, 0.5099, 0.6842], ["O", 0.5255, 0.2674, 0.6166], ["Al", 0.4904, 0.4228, 0.6124], ["O", 0.2616, 0.7794, 0.4867], ["O", 0.6825, 0.2115, 0.9055], ["Al", 0.6167, 0.6097, 0.9245], ["Al", 0.4971, 0.3753, 0.5213], ["O", 0.2398, 0.5536, 0.9431], ["Al", 0.1684, 0.0459, 0.6048], ["O", 0.8573, 0.3513, 0.968]]}, "definitions": "The barrier for holes is the channel's valence edge less the insulator's, and that for electrons is the insulator's conduction edge less the channel's. By our own rule, the glass's valence edge passes over one filled level for every 20 anions, which in oxides usually puts it 0.2 to 0.7 eV under the highest, and with nitrogen can put it further. Its conduction edge passes over up to as many empty levels that are spread over fewer than ten atoms.", "run_times": ["r²SCAN and HSE06 on the channel's crystal in our DFT code (8 atoms): 44 s on 16 vCPUs (Intel Xeon).", "melt, quench and vibrations of the glass with PET-MAD, 6 runs (125 atoms): 2,697 to 4,099 s each on 4 vCPUs (AMD EPYC).", "r²SCAN relaxation of the glass in our DFT code, 6 runs (125 atoms): 99 to 333 s each on 16 vCPUs (AMD EPYC, Intel Xeon).", "levels of the glass in our DFT code, once with HSE06 and twice with dielectric-dependent PBE0, 6 runs (125 atoms): 133 to 356 s each on 16 vCPUs (AMD EPYC, Intel Xeon).", "melt and quench of the insulator on the channel with PET-MAD, 10 runs (257 atoms): 643 to 1,427 s each on 16 vCPUs (AMD EPYC, Intel Xeon).", "r²SCAN relaxation of the stack in our DFT code, 10 runs (257 atoms): 237 to 560 s each on 16 vCPUs (AMD EPYC, Intel Xeon)."]}